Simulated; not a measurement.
{"material": "amorphous SiO₂/largely crystalline HfO₂ with an oxide layer of 50% Ag and 50% Mg", "family": "dipole layers between amorphous silica and largely crystalline hafnia", "design": {"dopant": "Mg", "codopant": "Ag", "share": 50}, "added_cations_1e14_per_cm2": {"Ag": 3.63, "Mg": 3.63}, "method": "Learned potentials made this structure. NEP89 quenched the two films, and PET-MAD relaxed them, and then, with every mass set to 25 u, melted the middle of the stack at 5000 K, held it at 3200 K for 4.5 ps, cooled it to 1400 K in 9 ps and then to 100 K, and relaxed it. r²SCAN at 500 eV (PAW, Γ point, dipole correction) then relaxed it for up to 12 steps, towards 0.12 eV/Å. Atoms tagged 0 stayed where the potentials put them, and those tagged 2 moved as one body. The undoped stacks' and crystalline oxides' values were calculated beforehand in the DFT code, with the same PAW files. A threshold shift is the vacuum step of a blank, which is the same stack with a layer of HfO₂, less this stack's.", "check_against_measurements": "This method missed its check: for six elements, differences between mean shifts were 0.32 V off, where 0.25 was allowed and predicting no change gives 0.44. That supports a large change's direction, and not its size. The other quantities are unchecked. No measured shift was compared for Ag.", "limits": "There is no silicon channel, gate metal or fixed charge, and the layer was put at the interface by hand. The potentials have no explicit long-range electrostatics. PET-MAD's energies favour large dipoles more than r²SCAN's do, so it probably exaggerates differences between layers. The slab's free faces can set its gap. The melt's height is fixed by an assumed volume for each oxide, which the added thickness mostly repeats.", "note": "This is one small glass. Its step scatters from glass to glass by 0.6 to 1.2 V, depending on the layer, so only the mean of many is a prediction. A state's shares are as the DFT code divides it among the atoms, and another division would give other shares.", "zero_of_the_shifts": "The blank only adds HfO₂ to HfO₂, which should shift nothing, yet its vacuum step lies 0.26 ± 0.05 V from that of the stack with no layer, for an unknown cause. So the zero of these shifts is unsure by about that much, and those from the blank were mostly more negative than the measured ones.", "threshold_shift_of_all_cells_V": {"mean": -0.776, "standard_error": 0.081, "cells": 123, "mean_from_the_stack_with_no_layer": -0.506}, "r2SCAN": {"vacuum_step_hafnia_less_silica_eV": -1.071, "slab_gap_eV": 1.566, "highest_filled_state_shares": {"O": 0.44, "Si": 0.03, "Hf": 0.0, "Ag": 0.52, "Mg": 0.0}, "lowest_empty_state_shares": {"O": 0.36, "Si": 0.03, "Hf": 0.03, "Ag": 0.57, "Mg": 0.01}, "threshold_shift_V": -0.932, "largest_force_left_eV_per_angstrom": 0.093, "dopants": {"Ag": {"effective_coordination_number": 2.84, "oxygen_bond_angstrom": 2.299, "share_of_its_oxygens_on_Si": 0.8, "share_of_its_oxygens_on_Hf": 0.4}, "Mg": {"effective_coordination_number": 3.74, "oxygen_bond_angstrom": 1.996, "share_of_its_oxygens_on_Si": 0.42, "share_of_its_oxygens_on_Hf": 0.67}}, "Si_O_Si_bridges": 44, "oxygens_on_one_Si": 8, "O_O_bonds": 0}, "structure_from_the_learned_potentials": {"cell_angstrom": [10.5, 10.5, 29.0], "elements": "O O Si O Si Si Si O O O O Si O O O O O O O Si O Si O Si O Si Si O O Si O Si O O O O O Si O O Si O Si Si O O Si O O O O Si Si O O O Si O Si O O O O O O O O Si O Si Si O Hf O O Hf O Hf O O Hf O Hf O O O O O Hf Hf O O Hf O O O O Hf O O Hf O O O O O O O Hf Hf O O O O Hf O Hf O Hf Hf O O Hf Hf Hf O O Hf O O Hf O Hf O O O O Hf O Hf O O O O O Ag O Mg O Ag Mg Ag Mg Ag O O Mg O", "tags": "01110001101101101001010101101101101111000100010111111011000110001001110122111111122221211221121121211211112212212122222112221121222221112211212111111111111111", "positions_angstrom": [[1.367, 3.552, 9.247], [1.433, 4.779, 11.472], [6.743, 5.052, 9.814], [4.928, 4.728, 12.65], [2.68, 0.043, 7.452], [1.785, 3.06, 7.75], [7.221, 2.867, 6.136], [4.179, 9.994, 13.128], [8.941, 9.693, 11.191], [1.906, 1.447, 7.684], [6.36, 10.192, 11.755], [3.82, 8.465, 12.515], [5.672, 4.278, 8.839], [0.192, 9.25, 17.879], [5.006, 7.412, 12.909], [3.459, 10.0, 8.798], [1.443, 1.342, 14.079], [0.466, 3.497, 6.825], [2.461, 7.602, 8.777], [0.934, 1.326, 12.529], [6.526, 1.433, 5.734], [1.501, 7.817, 14.432], [8.234, 2.994, 7.488], [7.559, 10.414, 10.677], [9.153, 5.465, 6.758], [5.836, 6.094, 12.379], [9.298, 2.19, 10.999], [6.089, 9.77, 6.968], [10.238, 1.209, 10.069], [5.496, 0.536, 12.879], [8.081, 5.749, 9.076], [10.417, 10.181, 10.667], [1.887, 2.221, 11.604], [5.876, 3.805, 6.348], [1.499, 1.747, 19.875], [0.924, 10.309, 11.948], [6.595, 3.817, 10.965], [2.142, 3.556, 10.702], [10.291, 7.312, 8.071], [7.688, 7.738, 7.546], [4.943, 3.433, 7.659], [7.834, 1.529, 10.74], [8.811, 6.591, 7.879], [9.366, 3.856, 6.605], [3.839, 0.305, 6.304], [3.766, 8.508, 10.92], [5.399, 0.698, 6.701], [3.773, 3.605, 10.613], [10.128, 4.688, 13.347], [6.128, 6.258, 10.767], [2.391, 7.948, 13.061], [0.228, 5.013, 14.836], [10.316, 5.016, 11.702], [5.242, 8.067, 8.758], [9.799, 6.422, 11.298], [9.439, 5.352, 15.796], [3.756, 8.474, 9.33], [8.5, 3.417, 5.216], [6.584, 8.789, 8.136], [5.07, 1.997, 12.264], [9.554, 2.032, 15.465], [1.533, 9.385, 7.155], [3.312, 3.668, 7.449], [7.314, 9.8, 9.185], [6.213, 0.798, 14.301], [0.505, 9.265, 9.548], [5.182, 1.82, 7.891], [0.657, 2.094, 15.386], [9.484, 3.781, 10.9], [5.095, 3.482, 11.591], [1.046, 8.33, 8.334], [9.88, 1.85, 12.52], [8.44, 9.646, 22.25], [4.942, 0.582, 23.777], [3.254, 1.413, 18.142], [1.423, 5.543, 18.625], [10.049, 6.598, 18.382], [6.531, 3.005, 19.273], [2.373, 8.665, 15.499], [4.942, 9.416, 20.109], [8.566, 1.339, 17.13], [10.187, 5.514, 21.968], [1.435, 4.395, 22.254], [3.19, 0.258, 21.965], [3.188, 5.506, 21.959], [4.531, 10.284, 16.278], [10.19, 0.263, 21.957], [1.319, 6.223, 14.83], [4.728, 5.499, 18.132], [6.689, 6.982, 23.35], [1.437, 0.58, 23.778], [4.851, 6.886, 19.671], [1.497, 0.31, 18.44], [1.435, 3.022, 23.728], [1.056, 3.672, 15.337], [8.298, 10.091, 16.208], [4.934, 3.024, 23.732], [10.294, 2.925, 19.691], [3.187, 2.98, 21.772], [5.581, 3.73, 17.595], [4.892, 0.158, 18.406], [8.436, 5.834, 23.784], [3.106, 9.414, 18.239], [3.026, 4.297, 18.21], [1.44, 6.945, 20.068], [1.4, 9.507, 20.137], [10.188, 8.237, 21.771], [6.688, 8.235, 21.767], [6.599, 7.994, 19.469], [10.189, 6.984, 23.356], [4.939, 5.832, 23.773], [6.11, 8.988, 17.842], [10.19, 2.987, 21.77], [8.038, 3.277, 17.558], [3.189, 6.979, 23.347], [3.189, 8.231, 21.763], [10.19, 1.73, 23.352], [6.69, 0.263, 21.96], [6.69, 1.728, 23.355], [3.297, 2.824, 19.616], [7.168, 6.231, 18.477], [8.44, 0.58, 23.778], [1.438, 9.645, 22.249], [3.189, 1.729, 23.356], [10.3, 8.233, 19.582], [4.996, 4.223, 20.045], [8.438, 8.276, 23.723], [3.16, 8.042, 19.71], [4.938, 8.274, 23.721], [8.441, 3.022, 23.725], [4.938, 4.391, 22.253], [6.69, 5.51, 21.962], [8.439, 4.397, 22.255], [0.018, 8.457, 14.444], [6.73, 1.173, 18.043], [8.424, 3.876, 20.01], [1.441, 8.274, 23.722], [4.94, 9.645, 22.249], [4.982, 6.613, 16.529], [8.733, 5.15, 17.693], [1.441, 5.833, 23.779], [2.907, 6.814, 17.989], [6.684, 2.984, 21.774], [9.888, 1.252, 18.589], [5.046, 1.702, 19.83], [5.829, 2.542, 15.739], [7.206, 5.937, 13.245], [9.903, 9.078, 16.13], [0.017, 4.11, 18.077], [9.023, 7.625, 12.948], [6.4, 9.95, 15.911], [7.958, 3.77, 14.013], [3.827, 8.21, 16.709], [6.388, 6.119, 15.166], [8.419, 8.88, 19.955], [1.311, 1.044, 16.448], [2.84, 0.074, 15.323], [1.42, 4.227, 20.186]]}, "structure_after_r2SCAN": {"cell_angstrom": [10.5, 10.5, 29.0], "elements": "O O Si O Si Si Si O O O O Si O O O O O O O Si O Si O Si O Si Si O O Si O Si O O O O O Si O O Si O Si Si O O Si O O O O Si Si O O O Si O Si O O O O O O O O Si O Si Si O Hf O O Hf O Hf O O Hf O Hf O O O O O Hf Hf O O Hf O O O O Hf O O Hf O O O O O O O Hf Hf O O O O Hf O Hf O Hf Hf O O Hf Hf Hf O O Hf O O Hf O Hf O O O O Hf O Hf O O O O O Ag O Mg O Ag Mg Ag Mg Ag O O Mg O", "tags": "01110001101101101001010101101101101111000100010111111011000110001001110122111111122221211221121121211211112212212122222112221121222221112211212111111111111111", "positions_angstrom": [[1.367, 3.552, 9.247], [1.46, 4.815, 11.446], [6.744, 5.061, 9.81], [4.978, 4.763, 12.657], [2.68, 0.043, 7.452], [1.785, 3.06, 7.75], [7.221, 2.867, 6.136], [4.211, 10.026, 13.108], [8.955, 9.729, 11.183], [1.906, 1.447, 7.684], [6.372, 10.231, 11.723], [3.861, 8.5, 12.499], [5.672, 4.278, 8.839], [0.278, 9.276, 17.818], [5.052, 7.456, 12.887], [3.459, 10.0, 8.798], [1.497, 1.38, 14.03], [0.466, 3.497, 6.825], [2.461, 7.602, 8.777], [0.96, 1.35, 12.496], [6.526, 1.433, 5.734], [1.558, 7.85, 14.392], [8.234, 2.994, 7.488], [7.576, 10.444, 10.658], [9.153, 5.465, 6.758], [5.874, 6.13, 12.366], [9.324, 2.215, 10.977], [6.089, 9.77, 6.968], [10.258, 1.226, 10.045], [5.526, 0.567, 12.857], [8.081, 5.749, 9.076], [10.43, 10.204, 10.653], [1.913, 2.247, 11.575], [5.876, 3.805, 6.348], [1.581, 1.781, 19.812], [0.949, 10.334, 11.92], [6.615, 3.832, 10.956], [2.165, 3.588, 10.692], [10.291, 7.312, 8.071], [7.688, 7.738, 7.546], [4.943, 3.433, 7.659], [7.86, 1.558, 10.698], [8.811, 6.591, 7.879], [9.366, 3.856, 6.605], [3.839, 0.305, 6.304], [3.791, 8.546, 10.909], [5.399, 0.698, 6.701], [3.795, 3.651, 10.621], [10.179, 4.731, 13.31], [6.126, 6.27, 10.745], [2.433, 7.969, 13.017], [0.311, 5.048, 14.783], [10.341, 5.054, 11.668], [5.242, 8.067, 8.758], [9.83, 6.454, 11.24], [9.531, 5.387, 15.75], [3.756, 8.474, 9.33], [8.5, 3.417, 5.216], [6.584, 8.789, 8.136], [5.083, 2.032, 12.266], [9.636, 2.077, 15.428], [1.533, 9.385, 7.155], [3.312, 3.668, 7.449], [7.314, 9.8, 9.185], [6.276, 0.804, 14.26], [0.505, 9.265, 9.548], [5.182, 1.82, 7.891], [0.737, 2.132, 15.341], [9.516, 3.805, 10.881], [5.116, 3.516, 11.598], [1.046, 8.33, 8.334], [9.907, 1.871, 12.493], [8.523, 9.657, 22.186], [5.025, 0.592, 23.713], [3.34, 1.446, 18.091], [1.492, 5.581, 18.568], [10.111, 6.635, 18.33], [6.61, 3.039, 19.219], [2.433, 8.711, 15.446], [5.023, 9.439, 20.047], [8.638, 1.375, 17.08], [10.27, 5.525, 21.904], [1.518, 4.406, 22.19], [3.273, 0.269, 21.901], [3.271, 5.516, 21.895], [4.615, 10.314, 16.226], [10.273, 0.274, 21.893], [1.401, 6.256, 14.79], [4.791, 5.53, 18.075], [6.772, 6.992, 23.286], [1.52, 0.591, 23.714], [4.926, 6.915, 19.607], [1.578, 0.343, 18.39], [1.518, 3.033, 23.664], [1.146, 3.708, 15.266], [8.375, 10.13, 16.162], [5.017, 3.034, 23.668], [10.379, 2.954, 19.632], [3.27, 2.99, 21.708], [5.65, 3.761, 17.542], [4.98, 0.19, 18.355], [8.52, 5.845, 23.72], [3.191, 9.446, 18.179], [3.096, 4.332, 18.164], [1.517, 6.98, 20.006], [1.478, 9.538, 20.072], [10.271, 8.248, 21.707], [6.771, 8.246, 21.703], [6.679, 8.021, 19.419], [10.272, 6.995, 23.292], [5.022, 5.843, 23.709], [6.206, 9.019, 17.79], [10.273, 2.998, 21.706], [8.114, 3.315, 17.504], [3.273, 6.99, 23.283], [3.272, 8.242, 21.699], [10.273, 1.741, 23.288], [6.773, 0.273, 21.896], [6.773, 1.739, 23.291], [3.381, 2.853, 19.554], [7.249, 6.268, 18.43], [8.523, 0.591, 23.714], [1.522, 9.656, 22.185], [3.272, 1.739, 23.292], [10.375, 8.267, 19.518], [5.08, 4.255, 19.975], [8.521, 8.286, 23.659], [3.241, 8.072, 19.645], [5.021, 8.284, 23.657], [8.524, 3.033, 23.661], [5.021, 4.402, 22.189], [6.773, 5.521, 21.898], [8.522, 4.408, 22.191], [0.076, 8.481, 14.394], [6.802, 1.211, 17.972], [8.511, 3.911, 19.95], [1.524, 8.285, 23.658], [5.023, 9.656, 22.185], [5.061, 6.662, 16.476], [8.808, 5.185, 17.647], [1.524, 5.844, 23.715], [2.982, 6.846, 17.926], [6.767, 2.994, 21.71], [9.968, 1.286, 18.528], [5.129, 1.732, 19.776], [5.898, 2.546, 15.708], [7.265, 6.003, 13.195], [9.968, 9.103, 16.082], [0.09, 4.145, 18.024], [9.059, 7.654, 12.915], [6.483, 9.953, 15.86], [8.012, 3.877, 14.118], [3.888, 8.247, 16.656], [6.49, 6.257, 15.129], [8.497, 8.913, 19.904], [1.412, 1.096, 16.398], [2.933, 0.115, 15.266], [1.491, 4.258, 20.121]]}, "run_times": ["melt and quench of 2 cells with the learned potential PET-MAD, 64 runs (158 atoms): 2,712 to 5,168 s each on 4 vCPUs (AMD EPYC, Intel Xeon).", "r²SCAN relaxation, 124 runs (158 atoms): 103 to 993 s each on 16 vCPUs (AMD EPYC, Intel Xeon).", "HSE06 single point, 3 runs (158 atoms): 887 to 1,082 s each on 16 vCPUs (Intel Xeon)."]}